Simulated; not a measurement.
{"formula": "Ca4Ir6O19", "space_group": "I23", "property": "magnetic ground state among collinear orders", "method": {"name": "r²SCAN", "program": "The DFT code, and the DFT code for spin–orbit coupling, in r²SCAN's locally collinear form", "known_error": "On oxides and halides that come out as metals without a U in our tests, it told rightly whether a magnet has a net moment or is an antiferromagnet in 25 of 44, and gave moments to 32 of 38 that have no magnetic order. Its competing phases and elements may have used one too. Put on one zero, their energies agreed within 0.13 meV per atom in nine of ten, but about one magnetic run in fifty ended in another state."}, "notes": ["The moments are spins alone, and a site's is that within a sphere whose radius is about 0.4 of its atom's shortest bond. That holds only a third to three quarters of a 4d or 5d ion's spin.", "A label such as O2 counts that element's sites, in the structure's order.", "The values with spin–orbit coupling rest on a further run, with no atom moved and the spins started along c. All the others leave it out.", "Without a U, r²SCAN can turn an insulating oxide or halide with moments into a metal.", "The magnetic orders were compared without spin–orbit coupling, which is strong on Ir, and can change which is lowest.", "r²SCAN can give a metal moments that are too large, or that the real one lacks, and can choose the wrong order."], "caution": "Some of these results are doubtful; see the notes after them.", "values": {"magnetic_order": "antiferromagnetic", "kind_of_order_is_decided_in_this_method": true, "net_moment_μB_per_formula_unit": 0.0, "site_moments_μB": {"Ir": [0.64, -0.64], "O2": [0.23, -0.23], "O3": [0.04, -0.04]}, "with_spin_orbit": {"sizes_of_spin_moments_μB": {"Ir": 0.42, "O": {"from": 0.01, "to": 0.16}}}, "without_it_on_the_same_k_points": {"sizes_of_spin_moments_μB": {"Ir": 0.64, "O": {"from": 0.02, "to": 0.23}}}, "list_of_orders": [{"order": "the ground state's order (spins opposed in none of the Ir–Ir pairs at 2.96 Å, all at 3.38 Å and none at 5.65 Å)", "energy_meV_per_magnetic_atom": -18.1}, {"order": "spins opposed in 1/3 of the Ir–Ir pairs at 2.96 Å, 5/6 at 3.38 Å and 1/3 at 5.65 Å (0.3 μB on Ir)", "energy_meV_per_magnetic_atom": -3.6}, {"order": "no moments", "energy_meV_per_magnetic_atom": 0}]}, "structure": {"cell": {"a": 9.075}, "sites": [["Ca", "8c", 0.1429, 0.1429, 0.1429], ["Ir", "12e", 0.1645, 0.5, 0], ["O", "2a", 0, 0, 0], ["O", "12d", 0.3574, 0, 0], ["O", "24f", 0.0052, 0.2862, 0.3263]], "relaxed_in": "r²SCAN", "starting_structure": "a calculated one from the Alexandria database"}, "ground_state": {"method": "r²SCAN", "program": "The DFT code, and the DFT code for spin–orbit coupling, in r²SCAN's locally collinear form", "energy_above_hull_meV_per_atom": 36}, "notes_on_the_results": {"notes": ["By their coarse meshes of k-points, the list's energies can be several meV off.", "Spins are parallel out to 2.99 Å, and opposed in all of the Ir–Ir pairs at 3.39 Å.", "This is the lowest state found from 12 collinear starts. The list's distances and energies, per Ir, are from rougher runs with fewer k-points, on the structure relaxed from parallel spins. With the two compared states relaxed and with the full k-points, this state lies 31 meV per Ir below the state without moments.", "Spin–orbit coupling takes the ground state's density of states at the Fermi level from 0.19 to 0.29 per eV per atom.", "By the formula's charges, its Ir has four 5d electrons, and in an octahedron spin–orbit coupling usually leaves such an ion with no moment (J = 0). So the real crystal may well have no moments on Ir, and no order of them. In our tests K₂OsBr₆ and Ba₂YIrO₆ kept their moments even with the coupling, though both are really non-magnetic (Warzanowski et al., doi:10.1103/PhysRevB.108.125120, 2023; and Hammerath et al., arXiv:1707.06027, 2017).", "The run with the coupling was started afresh, and also from larger moments. The starts ended within 0.1 meV per atom of each other, and the first is given.", "With spin–orbit coupling, Ir's spin density can point many ways within each atom, and r²SCAN has no unique form for that. The run with it takes the locally collinear form, which follows the spin's direction at each point. The gap and Ir's spin can depend strongly on that choice, and on the code. The projected form, which is the DFT code's default and takes only the spin along one axis, tends to give narrower gaps, and the multicollinear form wider ones. None is known to be the most accurate.", "The integral of the spin density's size, whatever its direction, is 5.37 μB per formula unit with the coupling and 8.08 without it."]}}